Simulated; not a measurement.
{"formula": "Cs3AuO", "space_group": "P6_3/mmc", "property": "electric field gradients and quadrupole couplings", "method": {"name": "r²SCAN+rVV10", "program": "dft", "known_error": "These runs use's own PAW data, which differ from the ground state's."}, "notes": ["The gradients are for atoms at rest. Vzz is the tensor's principal value of largest size. A coupling is the size of eQVzz/h, for the isotope's tabulated quadrupole moment Q (Stone, IAEA, INDC(NDS)-0833, 2021).", "Spin–orbit coupling is left out, which can move the gradients at and beside Au. In our tests it moved some heavy elements' by next to nothing, and Bi's in Bi₂Se₃ by over half.", "The remaining notes are on the crystal's structure and ground state.", "In our tests on compounds of Rh, Ir, Pd, Pt or Au with oxygen or a halogen, the gap in r²SCAN+rVV10 was typically 30 to 50% narrower than HSE06's, which may itself be too wide."], "caution": "The crystal's structure or ground state is in some doubt; see the notes after the results.", "values": {"sites": {"Cs": {"Vzz_1e21_V_per_m2": 9.89, "asymmetry": 0.38, "isotope": "133Cs", "quadrupole_coupling_size_MHz": 0.82, "highest_NQR_line_MHz": 0.173}, "Au": {"Vzz_1e21_V_per_m2": -2.75, "asymmetry": 0.0, "Vzz_axis": "along c", "isotope": "197Au", "quadrupole_coupling_size_MHz": 36.3, "highest_NQR_line_MHz": 18.2}, "O": {"Vzz_1e21_V_per_m2": -1.54, "asymmetry": 0.0, "isotope": "17O", "quadrupole_coupling_size_MHz": 0.954, "highest_NQR_line_MHz": 0.286}}}, "structure": {"cell": {"a": 7.7, "c": 6.928}, "sites": [["Cs", "6h", 0.8376, 0.6752, 0.25], ["Au", "2c", "1/3", "2/3", 0.25], ["O", "2a", 0, 0, 0]], "relaxed_in": "r²SCAN+rVV10", "starting_structure": "a measured one from the Crystallography Open Database"}, "ground_state": {"method": "r²SCAN+rVV10", "program": "dft", "energy_above_hull_meV_per_atom": 0, "magnetic_order": "none"}, "notes_on_the_results": {"notes": ["By Löwdin's projections in the DFT code, Au's d orbitals hold 9.84 electrons, and dxy + dx²−y² − (dxz + dyz)/2 − dz² is −0.01, with z along the axis of Vzz. These counts move charge from anions to cations, so they compare only between sites with like neighbours, and to about 0.03 electron. A positive imbalance makes Vzz more positive, but uneven p orbitals, which aren't counted, often outweigh it.", "The gradient at Au is less sure than the known error says. Those of linear gold(I) were 11 to 38% too small, and those of square-planar gold(III) up to 1.9 mm/s off, most of all where the measured one is near zero.", "The remaining notes are on the crystal's structure and ground state.", "Its volume ends 5% smaller than in the measured structure from which it began, which is beyond the usual error."]}, "run_times": {"this_property": ["r²SCAN+rVV10 single point with electric field gradients (10 atoms, 150 k-points): 11 s on 4 vCPUs (Intel Xeon).", "r²SCAN+rVV10 single point (10 atoms, 150 k-points): 18 s on 4 vCPUs (AMD EPYC).", "Together these used 1.9 vCPU-minutes."]}}